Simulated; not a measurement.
{"formula": "SrHgBe2F8", "space_group": "C2/m", "property": "band gap", "method": {"name": "HSE06, without phonons or spin–orbit coupling, but for the values that name the coupling", "program": "dft"}, "notes": ["The change that spin–orbit coupling makes to the gap is from HSE06 made self-consistent with it.", "Coordinates of k are in the reciprocal axes of the conventional cell."], "values": {"band_gap_eV": 5.59, "gap_type": "indirect", "valence_top_at": "zone-boundary point k = (0.5, 0.5, −0.5)", "conduction_bottom_at": "Γ", "least_direct_gap_eV": 5.87, "least_direct_gap_at": "Γ", "band_gap_with_spin_orbit_eV": 5.48, "least_direct_gap_with_spin_orbit_eV": 5.72}, "structure": {"cell": {"a": 7.626, "b": 5.334, "c": 7.969, "beta": 92.83}, "sites": [["Sr", "2a", 0, 0, 0], ["Hg", "2c", 0, 0, 0.5], ["Be", "4i", 0.3951, 0, 0.7441], ["F", "4i", 0.2831, 0, 0.5769], ["F", "4i", 0.3062, 0, 0.9146], ["F", "8j", -0.0084, 0.2584, 0.2566]], "relaxed_in": "r²SCAN", "starting_structure": "a calculated one from the Alexandria database"}, "ground_state": {"method": "r²SCAN", "program": "dft", "energy_above_hull_meV_per_atom": 48, "band_gap_eV": 4.14, "band_gap_with_spin_orbit_eV": 4.03, "magnetic_order": "none"}, "notes_on_the_results": {"on_the_method": {"known_error": "In our tests on ten ionic halides to which it gave 4 to 6 eV, HSE06 was 1.1 to 2.6 eV narrower than the measured band gap."}}, "run_times": {"this_property": ["HSE06 single point (12 atoms, 32 k-points): 9 s on 16 vCPUs (Intel Xeon).", "HSE06 single point with band energies (12 atoms, 30 k-points, bands at 1 k-point): 9 s on 16 vCPUs (Intel Xeon).", "HSE06+SOC single point with band energies (12 atoms, 30 k-points, bands at 1 k-point): 31 s on 16 vCPUs (AMD EPYC).", "Together these used 13 vCPU-minutes."]}}